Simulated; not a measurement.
{"formula": "Ag8Sb5As3S16", "space_group": "P1", "property": "orbital make-up of the electronic states", "method": {"name": "r²SCAN, with Löwdin's projections of the states", "program": "our DFT code", "known_error": "In our tests on 61 crystals, our DFT code and VASP agreed within 0.05 eV on a centre and 1 point on a share nine times in ten, but another choice of orbitals often changes a share by 10 to 60% of itself, and typically moves a centre by 0.1 eV, or by 0.3 for an early metal's d and 0.7 for a metal's p."}, "notes": ["Our DFT code projects the states on free atoms' orbitals, made orthogonal by Löwdin's method, and our own script averages over energy, so counts and shares are approximate.", "A shell's centre is the mean energy of the middle 80% of its filled states, over all its element's atoms, and its marks are the means around their 10% and 90% points. Its count includes its share of the bonds, so a formally empty shell has one too.", "Energies are from the valence-band top, and states are counted down to −12 eV, or −17 for Sb 5s, Sb 5p, As 4s, As 4p and S 3p. A shell may have gaps between its marks, so its centre is a mean and needn't be a level. Weight in a distant band can pull a mark far out, and the centre too.", "The shares of the highest filled and the lowest empty state are means over any states that are degenerate with them. Those within 0.3 eV can differ, since a flatter band nearby can outweigh that state.", "The rest of the states lies in shells that aren't named, such as most elements' outer s, or in no orbital, as between the atoms. Most metals' empty p shells aren't projected on, so their neighbours' counts and shares take in part of that weight.", "These states are calculated without spin–orbit coupling, which would split Sb 5p.", "The remaining notes are on the crystal's structure and ground state.", "r²SCAN puts Cu's and Ag's filled d levels too high, so such a compound's gap is typically 0.6 to 1.1 eV too narrow, and can close."], "values": {"filled_shells": {"Ag 4d": {"electrons_per_atom": 9.9, "centre_eV": -3.18, "lower_mark_eV": -4.4, "upper_mark_eV": -1.6}, "Sb 5s": {"electrons_per_atom": 1.8, "centre_eV": -8.67, "lower_mark_eV": -14.1, "upper_mark_eV": -1.9}, "Sb 5p": {"electrons_per_atom": 2.4, "centre_eV": null, "lower_mark_eV": null, "upper_mark_eV": -1.5}, "As 4s": {"electrons_per_atom": 1.8, "centre_eV": -10.71, "lower_mark_eV": -15.2, "upper_mark_eV": -2.7}, "As 4p": {"electrons_per_atom": 2.8, "centre_eV": null, "lower_mark_eV": null, "upper_mark_eV": -1.5}, "S 3p": {"electrons_per_atom": 4.6, "centre_eV": -3.19, "lower_mark_eV": -6.2, "upper_mark_eV": -0.8}}, "shares_within_0.3_eV_of_the_valence_band_top_percent": {"S 3p": 66, "Ag 4d": 25, "Sb 5p": 2, "Sb 5s": 1, "As 4p": 1, "As 4s": 1, "the rest": 4}, "shares_within_0.3_eV_of_the_conduction_band_bottom_percent": {"Sb 5p": 41, "S 3p": 29, "As 4p": 6, "Sb 5s": 4, "Ag 4d": 3, "As 4s": 2, "the rest": 15}, "shares_of_the_highest_filled_state_percent": {"S 3p": 68, "Ag 4d": 27, "Sb 5p": 1, "Sb 5s": 1, "the rest": 2}, "shares_of_the_lowest_empty_state_percent": {"Sb 5p": 44, "S 3p": 27, "As 4p": 6, "Sb 5s": 4, "Ag 4d": 2, "As 4s": 2, "the rest": 15}}, "structure": {"cell": {"a": 5.925, "b": 8.681, "c": 13.781, "alpha": 96.22, "beta": 90.15, "gamma": 89.97}, "sites": [["Ag", "1a", 0, 0, 0], ["Ag", "1a", -0.0027, 0.5038, 0.4989], ["Ag", "1a", 0.0172, 0.0853, 0.6337], ["Ag", "1a", 0.4781, 0.0478, 0.7826], ["Ag", "1a", 0.4936, 0.1515, 0.4161], ["Ag", "1a", 0.4974, 0.6488, 0.9172], ["Ag", "1a", 0.5156, 0.5546, 0.2809], ["Ag", "1a", 0.9772, 0.5914, 0.1328], ["Sb", "1a", 0.0293, 0.8597, 0.349], ["Sb", "1a", 0.4705, 0.2886, 0.067], ["Sb", "1a", 0.52, 0.4036, 0.6672], ["Sb", "1a", 0.533, 0.789, 0.5579], ["Sb", "1a", 0.9651, 0.353, 0.8495], ["As", "1a", 0.009, 0.2482, 0.2551], ["As", "1a", 0.4857, 0.8982, 0.1586], ["As", "1a", 0.9848, 0.7446, 0.7561], ["S", "1a", 0.0523, 0.1457, 0.4016], ["S", "1a", 0.0843, 0.4948, 0.3134], ["S", "1a", 0.1078, 0.3803, 0.6563], ["S", "1a", 0.118, 0.8229, 0.5335], ["S", "1a", 0.3683, 0.7568, 0.7598], ["S", "1a", 0.3762, 0.3156, 0.8785], ["S", "1a", 0.4082, 0.6517, 0.0997], ["S", "1a", 0.4409, 0.003, 0.0134], ["S", "1a", 0.5532, 0.5035, 0.505], ["S", "1a", 0.5856, 0.1355, 0.5982], ["S", "1a", 0.6163, 0.824, 0.3759], ["S", "1a", 0.6241, 0.2621, 0.259], ["S", "1a", 0.8693, 0.883, 0.1542], ["S", "1a", 0.8796, 0.3242, 0.0372], ["S", "1a", 0.9096, 0.9909, 0.8161], ["S", "1a", 0.9386, 0.6391, 0.9012]], "relaxed_in": "r²SCAN", "starting_structure": "a calculated one from the Materials Project"}, "ground_state": {"method": "r²SCAN", "program": "our DFT code", "energy_above_hull_meV_per_atom": 11, "magnetic_order": "none"}, "notes_on_the_results": {"notes": ["Part of Sb 5p lies far down, among the s bands, which pull its lower mark down to −12.5 eV, and can pull its centre too, which comes out at −4.77 eV, so neither is given as a value.", "Part of As 4p lies far down, among the s bands, which pull its lower mark down to −12.8 eV, and can pull its centre too, which comes out at −4.91 eV, so neither is given as a value."]}, "run_times": {"this_property": ["Our DFT code, r²SCAN single point with density of states (32 atoms, 45 k-points, 280-point k-mesh for the density of states): 4.5 min on 16 vCPUs (AMD EPYC)."]}}